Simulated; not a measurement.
{"formula": "BaSrZn2O2Se2", "space_group": "P3m1", "property": "point defect", "of": {"defect": "O vacancy", "site": ["O", "1c", "2/3", "1/3", 0.4456]}, "method": {"name": "DD-RSH-CAM supercell at one k-point, with the atoms held where r²SCAN left them after a search in PBEsol, and corrected for its size", "program": "VASP 6.6.1, with our DFT code for the band gap and the permittivities, and pydefect 0.10.1 for the correction", "known_error": "Seven anion vacancies' levels were 0.2 eV from measured ones on average."}, "notes": ["In our tests on nine oxides of Zn, Cd or main-group metals, DD-RSH-CAM's gap was always wider than the measured one, by 0.7 eV on average. So this gap may be too wide, and levels may lie nearer one edge or both than is given.", "The remaining notes are on the crystal's structure and ground state.", "The gap in r²SCAN is typically 20 to 30% too narrow, by our tests."], "caution": "Some of these results are doubtful; see the notes after them.", "structure": {"cell": {"a": 4.091, "c": 12.048}, "sites": [["Ba", "1a", 0, 0, 0], ["Sr", "1b", "1/3", "2/3", 0.4996], ["Zn", "1c", "2/3", "1/3", 0.2891], ["Zn", "1c", "2/3", "1/3", 0.7716], ["O", "1c", "2/3", "1/3", 0.4456], ["O", "1c", "2/3", "1/3", 0.9285], ["Se", "1a", 0, 0, 0.6974], ["Se", "1b", "1/3", "2/3", 0.2145]], "relaxed_in": "r²SCAN", "starting_structure": "a calculated one from the Open Quantum Materials Database"}, "values": {"host_band_gap_eV": 4.01, "stable_charges": [2, 1, 0], "further_charges_may_be_stable": true, "transition_levels": [{"charges": "+2/+1", "above_valence_band_eV": 2.05, "below_conduction_band_eV": 1.96}, {"charges": "+1/0", "above_valence_band_eV": 2.46, "below_conduction_band_eV": 1.55}]}, "ground_state": {"method": "r²SCAN", "program": "our DFT code", "energy_above_hull_meV_per_atom": 24, "magnetic_order": "none"}, "notes_on_the_results": {"notes": ["Charges from +2 to 0 were calculated, in a supercell of 56 atoms whose images lie 10.8 Å apart. There, at one mean-value k-point, away from Γ, VASP relaxed six defect structures with PBEsol, and then, with r²SCAN, the best at each charge that the defect held. A relaxation stops, often at its first step in the second functional, once it is predicted to gain under 4 meV more in the first or 8 meV in the second, and that gain is counted. One that runs out of steps may have up to 50 meV left. The size correction (after Kumagai and Oba) uses a static permittivity of 9.0 to 11.9 by axis. Of two sites it is on the one that is lowest at a charge of +2, by 0.02 eV in PBEsol. Its other charges were started only there, and on another site its levels may differ.", "VASP then ran DD-RSH-CAM on three of the defect's structures and on the perfect cell, with the atoms held. Those are the states that were stable in r²SCAN or might become so, and the hybrid hasn't tested any other charge. The valence-band top is the perfect cell's highest level, moved by r²SCAN's step from its k-point to the true top, and the gap of 4.0 eV is DD-RSH-CAM's by our DFT code. DD-RSH-CAM's share of exact exchange falls from 100% at short range to 20% at long range, which is the inverse of the crystal's electronic permittivity, and is half way between at 0.4 Å.", "As the Fermi level rises through the gap, the defect's charge goes from +2 to +1, then 0. (+2/+1) lies 2.05 eV above the valence-band top and 1.96 eV below the conduction-band bottom. (+1/0) lies 2.46 eV above the valence-band top and 1.55 eV below the conduction-band bottom. No negative state was found to be stable in the gap.", "Counting from the valence-band top, the study from r²SCAN's energies, in HSE06's gap of 3.1 eV, has (+2/+1) at 1.42 eV; (+1/0) at 1.76 eV. That puts (+2/+1) 1.72 eV and (+1/0) 1.38 eV below HSE06's conduction-band bottom.", "At a charge of +2, its nearest Zn (at first 1.89 Å away) moves about 0.55 Å outwards. At a charge of +1, with one unpaired electron and 40% of the atoms' spin on one Zn, its nearest Zn (at first 1.89 Å away) moves about 0.05 Å inwards. At a charge of 0, its nearest Zn (at first 1.89 Å away) moves about 0.5 Å inwards.", "No run was made at a negative charge, since the search stops where PBEsol shows no level of the defect's own for more electrons, so such a state isn't ruled out."]}, "run_times": {"this_property": ["Our DFT code, r²SCAN DFPT permittivity and Born charges with their ground state (8 atoms, 144 k-points, further k-points of its own for the field's response): 32 s on 16 vCPUs (AMD EPYC).", "Our DFT code, RPA@r²SCAN dielectric matrix at one q-point with its ground state (8 atoms, 4 k-points, 728 empty bands, 150 eV screening cutoff): 8 s on 16 vCPUs (AMD EPYC).", "Our DFT code, DD-RSH-CAM single point (8 atoms, 72 k-points): 36 s on 16 vCPUs (AMD EPYC).", "Our DFT code, r²SCAN single point (8 atoms, 72 k-points): 9 s on 4 vCPUs (AMD EPYC).", "Our DFT code, HSE06 single point (8 atoms, 72 k-points): 26 s on 16 vCPUs (AMD EPYC).", "Our DFT code, r²SCAN single point with band energies (8 atoms, 144 k-points, bands at 4 k-points): 9 s on 4 vCPUs (AMD EPYC).", "Our DFT code, r²SCAN DFPT Γ-point phonons, permittivity and Born charges with their ground state (8 atoms, 144 k-points, further k-points of its own for the field's response): 45 s on 16 vCPUs (AMD EPYC).", "pydefect, finite-size charge corrections, 9 runs: 2 to 3 s each on 4 vCPUs, summing to 20 s.", "Its runs, timed or not, include those on the perfect crystal, and the semilocal search for the defect's structures."]}}